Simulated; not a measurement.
{"fragment": "I", "formula": "I", "covered_by": "CH2CHCH2*, 4 in the cell, or 3.4 a nm²", "face": "CoSi(100)", "about": "Part of a network of reactions for the thermal atomic layer deposition of CoSi on itself. The slab was cut from the crystal at rev-vdW-DF2's lattice (a = 4.419 Å), and is 7.5 Å thick, with its lowest 50% of atoms held and Co and Si outermost. In rev-vdW-DF2 it had the lowest surface energy, by only 1 to 3%, of 29 endings of 6 low-index faces that aren't polar, each in its smallest cell, at chemical potentials midway between those of the film's equilibria with its two neighbouring solids. In rev-vdW-DF2's tests of this slab with Cl, CO and an adatom, a finer k-mesh than the energies' moved an energy of adsorption by up to 0.008 eV (0.5%), a wider cell (where the site was the same) by 0.005 eV (0.3%), and more held layers by 0.01 eV (0.7%), where the percentages are of those energies' mean size. The clean slab has no moment in rev-vdW-DF2, but r²SCAN+rVV10 has a magnetic state that is 20 meV an atom lower, which isn't used.", "method": "Plane-wave PAW DFT in our DFT code. rev-vdW-DF2 made the structures and vibrations, from starts that learned potentials proposed, and r²SCAN+rVV10, optB88-vdW and RPBE are single points on those structures. optB88-vdW is close kin to rev-vdW-DF2, so their agreement shows little. RPBE has no dispersion, so it binds large fragments too weakly, to the slab and to each other. A star marks what is adsorbed. Energies are electronic, with no zero-point energy unless they say so. PET-MAD ran with D3 dispersion. The slab is Co48Si48, with its lowest 48 atoms held, in a cell of 1.17 nm² by 22.5 Å, with a dipole correction. Its k-mesh is 2×2 shifted for structures and 3×3 for energies, which are extrapolated from a Gaussian smearing of 0.2 eV. Each energy had a search for lower electronic states. rev-vdW-DF2's also tested for a magnet, and the other methods have spin only where it found one. In a bond or a structure the slab's atoms are marked (s) and the layer's (l), and z is from the slab's highest atom under the layer alone. Atoms count as bonded within 1.22 times the sum of their covalent radii plus 0.1 Å, and hollows of different stacking aren't told apart. Wavenumbers are with the slab held still, so by the reduced mass the stretch of a bond to one of its atoms is too low, by up to about half where that atom is much the lighter. The layer is held still too, so the stretch of a heavy atom's bond to one of its light atoms can be several times too low. The layer's copies are spectators, and whatever the equation names is added to them. Every structure has that same count, which stay whole on the slab but are arranged anew, and its energy is taken against the layer alone, as its own search arranged it, which needn't be the lowest way. What is added can squeeze the spectators into the rest of a small cell, which can cost more than on a wide face at this coverage. Only a metal atom that is added, bare or in a complex, may bond to spectators, and not if one of its ligands is their like. Any other bond to one counts as another species, and so as another step. Whether such a layer would form, or last at a process's temperature, isn't tested here.", "the_layer_alone_in_rev-vdW-DF2": {"copies_by_their_bonds": {"C to 1 Co (×2); C to 1 Si": 4}}, "known_errors": ["Against 9 binding energies of H, O and small molecules on Ru, Rh and Ir, derived from measurements, the mean absolute error was 0.33 eV (29% of the mean size) in rev-vdW-DF2, 0.49 (43%) in r²SCAN+rVV10, 0.33 (29%) in optB88-vdW and 0.29 (25%) in RPBE. In rev-vdW-DF2, all of them were too strong. RPBE's error is mostly that of NH₃ and two alkanes, which it binds too weakly or not at all. In rev-vdW-DF2, 7 differences between them of over 0.2 eV (0.61 on average) were 25% off, and 100% had the right sign. So rev-vdW-DF2 missed our pass mark (0.2 eV and 25%, with differences under 50% off and 85% right in sign). Trends between faces are barely tested. No measured case had a halogen, a precursor or a large ligand, or was on Mo or a compound.", "That check is of clean faces. Among spectators only two values were checked, water's binding among O on Ru and CO's barrier to burning among O on Rh (with 0.44 of a layer, against the measured 0.5), and the mean absolute error was 0.18 eV (20% of the mean size) in rev-vdW-DF2, 0.33 (37%) in r²SCAN+rVV10, 0.18 (21%) in optB88-vdW and 0.27 (30%) in RPBE. These are too few for a pass.", "A lower arrangement may exist. A fragment that is no step's reactant has seldom had such a start.", "Of 161 random states and tops on covered faces, a search twice as long from another seed found one lower by over 0.1 eV for 29 (18%), by 1.12 eV at most, and only a higher one for 25. It found one for 1 of the 2 that had none.", "In 14 random cases with no spin in the narrower cells, VASP's r²SCAN+rVV10 gave the saddles' heights over their two ends within 0.008 eV of this program's on average (1.0% of their mean size), and 0.04 eV at worst."], "search": "The learned potential PET-MAD relaxed 68 starts, and then 32 changes to the lowest. Some were set aside, as it bonded to a spectator (2 starts). Another learned potential relaxed the lowest again. DFT relaxed 4 of the proposed structures.", "reaction": "I(g) → I*", "its_energy_eV": {"covered": {"rev-vdW-DF2": -2.72, "r²SCAN+rVV10": -2.83, "optB88-vdW": -2.76, "RPBE": -1.84, "range": "0.99 eV, 39% of their mean size (0.11 eV without RPBE)", "signs": "agree"}, "clean": {"rev-vdW-DF2": -2.7, "r²SCAN+rVV10": -2.79, "optB88-vdW": -2.69, "RPBE": -2.19}}, "rise_from_the_clean_face_eV": {"rev-vdW-DF2": -0.02, "r²SCAN+rVV10": -0.04, "optB88-vdW": -0.07, "RPBE": 0.35, "range": "0.42 eV, 350% of their mean size (0.05 eV without RPBE)", "signs": "differ, but only by RPBE's"}, "in_rev-vdW-DF2": {"bonded": "I to 1 Co", "bonded_on_the_clean_face": "I to 1 Co and 1 Si", "bonds_to_the_slab_Å": {"I1–Co(s)": [2.57]}, "bader_charge_e": -0.38, "work_function_eV": {"the_layer_alone": 4.07, "with_it": 4.52}, "wavenumbers_cm-1": "39 64 112", "to_the_nearest_spectators_Å": ["I1–H(l) 2.97", "I1–H(l) 3.01", "I1–H(l) 3.08"], "structure_Å": "I1 0.00 0.00 2.40; Co(s) -0.17 0.09 -0.16; H(l) 1.82 2.33 2.05; H(l) -2.70 -1.20 1.82; H(l) -2.10 2.24 2.22"}, "run_times": ["a search for a fragment's layers with the learned potential PET-MAD (176 atoms): 5,891 s on 16 vCPUs (AMD EPYC).", "anneals by molecular dynamics, and relaxations with a learned potential, and not DFT (128 atoms): 136 s on one shared H100.", "relaxations with a learned potential, and not DFT, 2 runs (128 to 129 atoms): 1 to 2 s each on one shared H100.", "rev-vdW-DF2 relaxation of a slab in our DFT code, 9 runs (128 to 129 atoms): 97 to 301 s each on 16 vCPUs (AMD EPYC, Intel Xeon).", "rev-vdW-DF2 single point on a slab in our DFT code, with a search for lower electronic states, 4 runs (128 to 129 atoms): 35 to 1,807 s each on 16 vCPUs (AMD EPYC, Intel Xeon).", "a search for a fragment's poses with the learned potential PET-MAD (97 atoms): 47 s on 16 vCPUs (AMD EPYC).", "a search for a fragment's poses among spectators with the learned potential PET-MAD (129 atoms): 459 s on 16 vCPUs (Intel Xeon).", "r²SCAN+rVV10 single point on a slab in our DFT code, with a search for lower electronic states, 2 runs (128 to 129 atoms): 157 to 389 s each on 16 vCPUs (AMD EPYC, Intel Xeon).", "optB88-vdW single point on a slab in our DFT code, with a search for lower electronic states, 2 runs (128 to 129 atoms): 116 to 135 s each on 16 vCPUs (Intel Xeon).", "RPBE single point on a slab in our DFT code, with a search for lower electronic states, 2 runs (128 to 129 atoms): 41 to 68 s each on 16 vCPUs (AMD EPYC, Intel Xeon).", "rev-vdW-DF2 force constants of an adsorbate by finite differences in our DFT code (129 atoms): 165 s on 16 vCPUs (Intel Xeon)."]}